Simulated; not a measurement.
{"formula": "Ca5Ta4O15", "space_group": "P-3m1", "property": "infrared spectrum", "method": {"name": "r²SCAN, from the harmonic vibrations at Γ and the Born charges", "program": "dft", "known_error": "In our tests of r²SCAN on 200 measured infrared and Raman lines of 41 crystals, half of the frequencies were within 1.6% and nine in ten within 7%, soft ones worst, but no intensity was compared with a measurement."}, "notes": ["By symmetry, the optical modes are 8A1g + 10Eg, seen in Raman spectra alone; 10A2u + 13Eu, seen in infrared spectra alone; and 3A1u + 2A2g, seen in neither.", "Only a few kinds of bond are examined in naming a mode's motion, so it may also stretch others.", "The lines are at their harmonic, transverse frequencies, and a negative one is imaginary. Stability away from Γ wasn't calculated. Intensities are areas, averaged over directions and for a mole of the formula as it's written. A relative one has the largest as 100, and is null where symmetry forbids the line. Brackets give the direction of the field that is absorbed. Only the main shares of the kinetic energy are given.", "The values leave out spin–orbit coupling.", "The remaining notes are on the crystal's structure and ground state.", "In a wide-gap oxide of Ti, V, Nb, Ta, Mo or W, the gap in r²SCAN is typically 0 to 15% below the measured edge of absorption, by our tests.", "With spin–orbit coupling a gap in r²SCAN is usually too narrow, so it needn't be nearer the real one than the gap without."], "caution": "Some of these results are doubtful; see the notes after them.", "structure": {"cell": {"a": 5.575, "c": 11.34}, "sites": [["Ca", "1a", 0, 0, 0], ["Ca", "2d", "1/3", "2/3", 0.2385], ["Ca", "2d", "1/3", "2/3", 0.5463], ["Ta", "2c", 0, 0, 0.319], ["Ta", "2d", "1/3", "2/3", 0.8951], ["O", "3e", 0.5, 0, 0], ["O", "6i", 0.1625, 0.8375, 0.8058], ["O", "6i", 0.1723, 0.8277, 0.3941]], "relaxed_in": "r²SCAN", "starting_structure": "a calculated one from the Materials Project"}, "values": {"infrared_active_lines": 23, "strongest_line_cm-1": null, "as_calculated_for_the_unstable_structure": {"strongest_line_cm-1": 621, "its_intensity_km_per_mol": 7911, "total_intensity_km_per_mol": 31092, "highest_polar_longitudinal_frequency_cm-1": 943, "lines": [{"frequency_cm-1": -187, "symmetry": "A2g", "relative_intensity": null, "raman_active": false, "kinetic_energy": "O 100%"}, {"frequency_cm-1": -184, "symmetry": "A1u", "relative_intensity": null, "raman_active": false, "kinetic_energy": "O 100%"}, {"frequency_cm-1": -159, "symmetry": "Eu (⊥ c)", "relative_intensity": 0, "raman_active": false, "kinetic_energy": "O 96%"}, {"frequency_cm-1": -83, "symmetry": "Eu (⊥ c)", "relative_intensity": 79, "raman_active": false, "kinetic_energy": "O 54%, Ca 43%"}, {"frequency_cm-1": -71, "symmetry": "A1u", "relative_intensity": null, "raman_active": false, "kinetic_energy": "O 100%"}, {"frequency_cm-1": -56, "symmetry": "Eg", "relative_intensity": null, "raman_active": true, "kinetic_energy": "O 64%, Ca 27%"}, {"frequency_cm-1": 21, "symmetry": "Eu (⊥ c)", "relative_intensity": 17, "raman_active": false, "kinetic_energy": "Ca 81%, O 17%"}, {"frequency_cm-1": 63, "symmetry": "Eg", "relative_intensity": null, "raman_active": true, "kinetic_energy": "Ta 49%, O 33%, Ca 18%"}, {"frequency_cm-1": 77, "symmetry": "Eu (⊥ c)", "relative_intensity": 1, "raman_active": false, "kinetic_energy": "Ca 53%, O 24%, Ta 23%"}, {"frequency_cm-1": 77, "symmetry": "A2u (∥ c)", "relative_intensity": 1, "raman_active": false, "kinetic_energy": "Ca 83%, Ta 16%"}, {"frequency_cm-1": 109, "symmetry": "A2g", "relative_intensity": null, "raman_active": false, "kinetic_energy": "O 100%"}, {"frequency_cm-1": 119, "symmetry": "Eg", "relative_intensity": null, "raman_active": true, "kinetic_energy": "Ca 73%, O 19%"}, {"frequency_cm-1": 131, "symmetry": "A1g", "relative_intensity": null, "raman_active": true, "kinetic_energy": "Ta 66%, Ca 21%"}, {"frequency_cm-1": 145, "symmetry": "A2u (∥ c)", "relative_intensity": 3, "raman_active": false, "kinetic_energy": "Ca 76%"}, {"frequency_cm-1": 145, "symmetry": "Eu (⊥ c)", "relative_intensity": 8, "raman_active": false, "kinetic_energy": "Ca 48%, O 43%"}, {"frequency_cm-1": 167, "symmetry": "A1g", "relative_intensity": null, "raman_active": true, "kinetic_energy": "Ca 76%, Ta 22%"}, {"frequency_cm-1": 180, "symmetry": "A1u", "relative_intensity": null, "raman_active": false, "kinetic_energy": "O 100%"}, {"frequency_cm-1": 194, "symmetry": "A2u (∥ c)", "relative_intensity": 0, "raman_active": false, "kinetic_energy": "Ta 70%, Ca 23%"}, {"frequency_cm-1": 195, "symmetry": "Eg", "relative_intensity": null, "raman_active": true, "kinetic_energy": "Ca 54%, Ta 32%"}, {"frequency_cm-1": 201, "symmetry": "Eu (⊥ c)", "relative_intensity": 33, "raman_active": false, "kinetic_energy": "Ta 46%, O 45%"}, {"frequency_cm-1": 221, "symmetry": "A1g", "relative_intensity": null, "raman_active": true, "kinetic_energy": "Ca 73%, Ta 22%"}, {"frequency_cm-1": 227, "symmetry": "A2u (∥ c)", "relative_intensity": 33, "raman_active": false, "kinetic_energy": "Ca 47%, O 39%"}, {"frequency_cm-1": 232, "symmetry": "Eu (⊥ c)", "relative_intensity": 17, "raman_active": false, "kinetic_energy": "O 42%, Ta 35%, Ca 23%"}, {"frequency_cm-1": 249, "symmetry": "A1g", "relative_intensity": null, "raman_active": true, "kinetic_energy": "Ta 76%, Ca 22%"}, {"frequency_cm-1": 257, "symmetry": "Eg", "relative_intensity": null, "raman_active": true, "kinetic_energy": "Ta 78%, O 21%"}, {"frequency_cm-1": 263, "symmetry": "Eg", "relative_intensity": null, "raman_active": true, "kinetic_energy": "O 87%"}, {"frequency_cm-1": 274, "symmetry": "Eu (⊥ c)", "relative_intensity": 1, "raman_active": false, "kinetic_energy": "O 75%, Ca 16%"}, {"frequency_cm-1": 297, "symmetry": "A2u (∥ c)", "relative_intensity": 19, "raman_active": false, "kinetic_energy": "O 49%, Ca 36%, Ta 15%"}, {"frequency_cm-1": 304, "symmetry": "Eg", "relative_intensity": null, "raman_active": true, "kinetic_energy": "O 76%, Ca 16%"}, {"frequency_cm-1": 377, "symmetry": "Eu (⊥ c)", "relative_intensity": 1, "raman_active": false, "kinetic_energy": "O 94%"}, {"frequency_cm-1": 394, "symmetry": "Eg", "relative_intensity": null, "raman_active": true, "kinetic_energy": "O 93%"}, {"frequency_cm-1": 430, "symmetry": "A1g", "relative_intensity": null, "raman_active": true, "kinetic_energy": "O 93%"}, {"frequency_cm-1": 430, "symmetry": "A2u (∥ c)", "relative_intensity": 1, "raman_active": false, "kinetic_energy": "O 91%"}, {"frequency_cm-1": 431, "symmetry": "Eu (⊥ c)", "relative_intensity": 0, "raman_active": false, "kinetic_energy": "O 97%"}, {"frequency_cm-1": 449, "symmetry": "A2u (∥ c)", "relative_intensity": 5, "raman_active": false, "kinetic_energy": "O 89%"}, {"frequency_cm-1": 480, "symmetry": "A1g", "relative_intensity": null, "raman_active": true, "kinetic_energy": "O 92%"}, {"frequency_cm-1": 621, "symmetry": "Eu (⊥ c)", "relative_intensity": 100, "raman_active": false, "kinetic_energy": "O 99%", "motion": "stretches Ta–O"}, {"frequency_cm-1": 638, "symmetry": "Eg", "relative_intensity": null, "raman_active": true, "kinetic_energy": "O 98%", "motion": "stretches Ta–O"}, {"frequency_cm-1": 652, "symmetry": "Eu (⊥ c)", "relative_intensity": 9, "raman_active": false, "kinetic_energy": "O 99%", "motion": "stretches Ta–O"}, {"frequency_cm-1": 677, "symmetry": "A2u (∥ c)", "relative_intensity": 48, "raman_active": false, "kinetic_energy": "O 95%", "motion": "stretches Ta–O"}, {"frequency_cm-1": 689, "symmetry": "Eg", "relative_intensity": null, "raman_active": true, "kinetic_energy": "O 94%", "motion": "stretches Ta–O"}, {"frequency_cm-1": 695, "symmetry": "Eu (⊥ c)", "relative_intensity": 16, "raman_active": false, "kinetic_energy": "O 94%", "motion": "stretches Ta–O"}, {"frequency_cm-1": 846, "symmetry": "A1g", "relative_intensity": null, "raman_active": true, "kinetic_energy": "O 95%", "motion": "stretches Ta–O"}, {"frequency_cm-1": 888, "symmetry": "A2u (∥ c)", "relative_intensity": 0, "raman_active": false, "kinetic_energy": "O 96%", "motion": "stretches Ta–O"}, {"frequency_cm-1": 910, "symmetry": "A1g", "relative_intensity": null, "raman_active": true, "kinetic_energy": "O 99%", "motion": "stretches Ta–O"}, {"frequency_cm-1": 943, "symmetry": "A2u (∥ c)", "relative_intensity": 0, "raman_active": false, "kinetic_energy": "O 100%", "motion": "stretches Ta–O"}]}}, "ground_state": {"method": "r²SCAN", "program": "dft", "energy_above_hull_meV_per_atom": 90, "magnetic_order": "none"}, "notes_on_the_results": {"notes": ["No line or strength counts as a value, since the structure is unstable.", "The Born charges, as means over directions and each element's atoms, are 2.65 for Ca, 6.71 for Ta and −2.67 for O. A line's dipole needn't follow from the mean Born charges, since their principal values run from 2.08 to 3.28 for Ca and from −5.49 to −1.48 for O.", "An imaginary frequency means that in r²SCAN the crystal would distort along that vibration. Moving the atoms along the vibration at 187i cm⁻¹ would lower the space group to P-3.", "The remaining notes are on the crystal's structure and ground state.", "Another structure of this formula, one built by analogy with a form of Sr₅Ta₄O₁₅, in space group P-3c1, lies 88 meV per atom below the crystal."]}, "run_times": {"this_property": ["r²SCAN DFPT Γ-point phonons, permittivity and Born charges with their ground state (24 atoms, 36 k-points, further k-points of its own for the field's response): 55 s on 16 vCPUs (Intel Xeon)."]}}